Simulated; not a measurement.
{"material": "amorphous SiO₂/largely crystalline HfO₂ with an oxide layer of 75% Gd and 25% Dy", "family": "dipole layers between amorphous silica and largely crystalline hafnia", "design": {"dopant": "Dy", "codopant": "Gd", "share": 75}, "added_cations_1e14_per_cm2": {"Dy": 1.81, "Gd": 5.44}, "method": "Learned potentials made this structure. NEP89 quenched the two films, and PET-MAD relaxed them, and then, with every mass set to 25 u, melted the middle of the stack at 5000 K, held it at 3200 K for 4.5 ps, cooled it to 1400 K in 9 ps and then to 100 K, and relaxed it. r²SCAN in VASP at 420 eV (PAW, Γ point, dipole correction) then relaxed it for up to 12 steps, towards 0.12 eV/Å. Atoms tagged 0 stayed where the potentials put them, and those tagged 2 moved as one body. A threshold shift is the vacuum step of a blank, which is the same stack with a layer of HfO₂, less this stack's. The learned potential is poor for open 4f shells, so it melted Y in place of Dy, and only the DFT relaxation tells the two apart. There Dy is trivalent, with its 4f electrons held in the core, so their levels are left out of the gap. The learned potential is poor for open 4f shells, so it melted Y in place of Gd, and only the DFT relaxation tells the two apart. There Gd is trivalent, with its 4f electrons held in the core, so their levels are left out of the gap. Our DFT code has no PAW file of Eu, Gd or Yb with 4f in the core, so VASP calculated these cells. The undoped ones are our DFT code's.", "check_against_measurements": "This method missed its check: for six elements, differences between mean shifts were 0.32 V off, where 0.25 was allowed and predicting no change gives 0.44. That supports a large change's direction, and not its size. The other quantities are unchecked. Measured with Dy alone, in other stacks: about −0.25 V from a 1 nm cap, of which an unknown share reached the interface (Van Elshocht et al., Journal of Vacuum Science and Technology B 27, 209, 2009). Measured with Gd alone, in other stacks: about −0.35 V from a cap of unknown dose, though +0.11 V without the gate's silicon overlayer (Caraveo-Frescas et al., Applied Physics Letters, 2012).", "limits": "There is no silicon channel, gate metal or fixed charge, and the layer was put at the interface by hand. The potentials have no explicit long-range electrostatics. PET-MAD's energies favour large dipoles more than r²SCAN's do, so it probably exaggerates differences between layers. The slab's free faces can set its gap. The melt's height is fixed by an assumed volume for each oxide, which the added thickness mostly repeats.", "note": "This is one small glass. Its step scatters from glass to glass by 0.6 to 1.2 V, depending on the layer, so only the mean of many is a prediction. A state's shares are of its weight inside VASP's PAW spheres, and another division would give other shares.", "caution": "Some of these results are doubtful; see the notes after them.", "zero_of_the_shifts": "The blank only adds HfO₂ to HfO₂, which should shift nothing, yet its vacuum step lies 0.26 ± 0.05 V from that of the stack with no layer, for an unknown cause. So the zero of these shifts is unsure by about that much, and those from the blank were mostly more negative than the measured ones.", "threshold_shift_of_all_cells_V": {"mean": -0.475, "standard_error": 0.069, "cells": 128, "mean_from_the_stack_with_no_layer": -0.21}, "r2SCAN": {"vacuum_step_hafnia_less_silica_eV": -0.978, "slab_gap_eV": 4.466, "highest_filled_state_shares": {"O": 0.93, "Si": 0.0, "Hf": 0.02, "Gd": 0.03, "Dy": 0.01}, "lowest_empty_state_shares": {"O": 0.14, "Si": 0.0, "Hf": 0.86, "Gd": 0.0, "Dy": 0.0}, "threshold_shift_V": -0.572, "largest_force_left_eV_per_angstrom": 0.185, "dopants": {"Dy": {"effective_coordination_number": 5.1, "oxygen_bond_angstrom": 2.256, "share_of_its_oxygens_on_Si": 0.18, "share_of_its_oxygens_on_Hf": 0.73}, "Gd": {"effective_coordination_number": 4.98, "oxygen_bond_angstrom": 2.278, "share_of_its_oxygens_on_Si": 0.6, "share_of_its_oxygens_on_Hf": 0.4}}, "Si_O_Si_bridges": 40, "oxygens_on_one_Si": 16, "O_O_bonds": 0}, "structure_from_the_learned_potentials": {"cell_angstrom": [10.5, 10.5, 29.0], "elements": "O O Si O O O O O O O Si O O O Si Si O O Si Si O O Si Si O O Si O Si Si O Si Si Si Si Si O Si Si O Si O Si O O O O O Si O O O O O O Si O O O O O O O Si O O Si O O O O O Hf O O Hf O O O O O Hf Hf Hf O Hf O O O O Hf O O O Hf O O Hf Hf O O O O O O O Hf O O O Hf Hf Hf O O O O O O O O Hf O O O Hf Hf Hf O Hf O Hf O O Hf O O O O Hf Hf Hf O O O Gd Dy O O Gd Dy O Gd Gd Gd O O O O O O O Gd O", "tags": "01011101001011010000100101111100011100000000010100001111011111011111100021121221221111222221221111221121121221112112212122112112122221121122122111111111111111111111", "positions_angstrom": [[8.918, 8.432, 8.214], [3.196, 9.762, 12.228], [9.775, 1.052, 6.98], [7.53, 10.071, 9.942], [9.552, 8.66, 10.717], [5.245, 0.449, 10.894], [4.837, 8.443, 7.812], [9.293, 10.484, 12.803], [6.283, 1.078, 8.428], [0.777, 1.049, 6.393], [7.346, 8.873, 16.299], [5.702, 6.305, 5.383], [0.654, 0.16, 10.854], [4.98, 6.564, 9.791], [7.134, 6.383, 6.256], [2.935, 10.482, 13.653], [3.78, 4.45, 5.128], [2.109, 9.531, 5.268], [1.842, 8.138, 6.109], [5.511, 2.351, 7.782], [8.325, 10.19, 16.241], [2.535, 3.349, 7.082], [4.111, 5.93, 5.779], [9.392, 3.931, 10.217], [6.579, 3.515, 7.559], [0.582, 8.455, 12.549], [0.401, 1.368, 9.834], [0.216, 4.934, 10.279], [10.293, 9.692, 11.863], [8.287, 8.696, 9.693], [4.159, 5.885, 7.403], [8.142, 3.76, 7.281], [2.794, 3.078, 8.651], [9.153, 6.952, 15.091], [1.687, 4.625, 11.066], [1.462, 2.712, 13.574], [8.94, 2.442, 6.68], [2.239, 0.499, 5.966], [9.228, 8.556, 6.623], [8.087, 7.658, 5.854], [5.133, 6.892, 8.246], [8.111, 5.044, 6.256], [3.501, 2.99, 5.817], [4.367, 2.756, 8.851], [4.866, 2.257, 6.308], [10.016, 2.501, 10.578], [2.849, 6.98, 5.46], [6.072, 5.85, 12.059], [3.508, 9.333, 8.141], [3.264, 0.193, 7.247], [6.653, 6.576, 7.798], [2.259, 8.384, 7.678], [7.449, 7.43, 10.346], [1.774, 3.355, 12.066], [1.674, 5.97, 11.99], [4.318, 9.649, 11.099], [0.204, 7.961, 6.166], [2.585, 4.324, 9.73], [7.081, 2.212, 10.754], [7.821, 7.912, 15.055], [5.265, 8.402, 11.52], [10.477, 7.896, 15.292], [8.663, 4.085, 8.792], [6.569, 0.883, 10.044], [3.472, 9.514, 9.719], [8.545, 4.634, 11.383], [5.96, 7.027, 11.016], [1.793, 1.921, 9.205], [7.508, 7.96, 17.712], [9.102, 10.183, 6.371], [2.8, 1.732, 5.035], [9.939, 0.973, 8.6], [10.467, 8.068, 23.538], [5.208, 8.101, 19.388], [10.257, 2.37, 18.721], [6.966, 2.82, 23.541], [1.757, 5.346, 20.276], [1.719, 4.114, 23.912], [3.466, 1.345, 22.151], [1.765, 7.977, 20.067], [10.465, 9.32, 21.955], [3.467, 2.819, 23.539], [5.548, 1.321, 18.843], [10.409, 9.112, 19.846], [2.838, 8.434, 17.801], [8.862, 6.383, 18.319], [8.717, 1.675, 23.965], [3.466, 6.596, 22.153], [6.968, 6.595, 22.152], [8.715, 9.364, 23.913], [8.717, 5.483, 22.44], [8.765, 10.402, 20.286], [10.468, 6.598, 22.149], [1.716, 1.673, 23.963], [1.658, 1.408, 18.561], [2.121, 6.155, 16.052], [0.145, 5.296, 18.363], [0.159, 3.953, 19.864], [3.467, 8.069, 23.54], [5.216, 1.673, 23.964], [1.662, 0.013, 20.197], [8.705, 7.795, 19.95], [10.466, 1.346, 22.152], [1.854, 2.8, 20.159], [2.431, 3.481, 14.657], [5.217, 6.923, 23.965], [3.082, 4.432, 16.28], [6.966, 9.319, 21.956], [10.466, 4.07, 21.958], [10.463, 10.42, 18.211], [7.035, 9.028, 19.831], [8.712, 1.09, 17.965], [6.968, 8.068, 23.54], [0.017, 7.823, 18.116], [6.972, 5.316, 18.176], [5.212, 4.114, 23.913], [8.713, 4.115, 23.915], [2.765, 3.194, 17.889], [6.967, 1.346, 22.153], [3.501, 5.633, 18.294], [8.719, 6.923, 23.965], [5.216, 0.233, 22.44], [7.369, 2.503, 18.86], [5.311, 10.424, 20.394], [3.466, 4.069, 21.955], [3.423, 4.122, 19.763], [6.792, 4.184, 19.859], [1.715, 0.234, 22.437], [5.185, 5.323, 20.358], [5.216, 5.484, 22.44], [5.216, 9.363, 23.913], [8.715, 0.234, 22.44], [6.966, 4.068, 21.957], [9.531, 6.231, 13.697], [3.464, 9.232, 19.744], [1.715, 9.364, 23.911], [8.577, 2.268, 16.422], [8.735, 4.971, 20.168], [3.467, 9.318, 21.956], [10.467, 2.819, 23.541], [1.741, 6.68, 18.509], [1.716, 5.484, 22.44], [1.715, 6.923, 23.965], [5.059, 2.906, 19.894], [8.887, 5.945, 16.332], [8.819, 1.496, 14.336], [1.002, 9.278, 16.58], [7.149, 2.979, 14.134], [2.473, 9.245, 14.701], [6.74, 3.797, 12.195], [6.744, 3.499, 16.236], [4.257, 0.634, 14.258], [5.304, 6.841, 17.54], [9.859, 6.589, 11.672], [4.124, 0.055, 16.265], [1.782, 1.101, 13.471], [1.963, 0.717, 16.684], [4.987, 4.946, 16.104], [10.41, 2.794, 13.934], [5.702, 8.911, 16.289], [3.68, 0.445, 18.582], [5.415, 1.825, 16.89], [1.635, 7.208, 14.007], [7.0, 10.459, 18.427]]}, "structure_after_r2SCAN": {"cell_angstrom": [10.5, 10.5, 29.0], "elements": "O O Si O O O O O O O Si O O O Si Si O O Si Si O O Si Si O O Si O Si Si O Si Si Si Si Si O Si Si O Si O Si O O O O O Si O O O O O O Si O O O O O O O Si O O Si O O O O O Hf O O Hf O O O O O Hf Hf Hf O Hf O O O O Hf O O O Hf O O Hf Hf O O O O O O O Hf O O O Hf Hf Hf O O O O O O O O Hf O O O Hf Hf Hf O Hf O Hf O O Hf O O O O Hf Hf Hf O O O Gd Dy O O Gd Dy O Gd Gd Gd O O O O O O O Gd O", "tags": "01011101001011010000100101111100011100000000010100001111011111011111100021121221221111222221221111221121121221112112212122112112122221121122122111111111111111111111", "positions_angstrom": [[8.918, 8.432, 8.214], [3.239, 10.037, 12.15], [9.775, 1.052, 6.98], [7.671, 10.192, 9.945], [9.588, 8.699, 10.735], [5.35, 0.507, 10.864], [4.837, 8.443, 7.812], [9.51, 10.574, 12.799], [6.283, 1.078, 8.428], [0.777, 1.049, 6.393], [8.023, 9.187, 16.192], [5.702, 6.305, 5.383], [0.745, 0.174, 10.785], [4.983, 6.609, 9.804], [7.134, 6.383, 6.256], [3.208, 10.768, 13.589], [3.78, 4.45, 5.128], [2.109, 9.531, 5.268], [1.842, 8.138, 6.109], [5.511, 2.351, 7.782], [9.135, 10.398, 16.139], [2.535, 3.349, 7.082], [4.111, 5.93, 5.779], [9.396, 3.941, 10.226], [6.579, 3.515, 7.559], [0.771, 8.521, 12.454], [0.396, 1.395, 9.826], [0.271, 4.888, 10.29], [10.417, 9.728, 11.822], [8.325, 8.763, 9.701], [4.159, 5.885, 7.403], [8.142, 3.76, 7.281], [2.794, 3.078, 8.651], [9.67, 7.13, 15.043], [1.82, 4.721, 10.955], [1.837, 3.036, 13.547], [8.94, 2.442, 6.68], [2.239, 0.499, 5.966], [9.228, 8.556, 6.623], [8.087, 7.658, 5.854], [5.133, 6.892, 8.246], [8.111, 5.044, 6.256], [3.501, 2.99, 5.817], [4.367, 2.756, 8.851], [4.866, 2.257, 6.308], [10.017, 2.504, 10.615], [2.849, 6.98, 5.46], [6.109, 5.975, 12.097], [3.508, 9.333, 8.141], [3.264, 0.193, 7.247], [6.653, 6.576, 7.798], [2.259, 8.384, 7.678], [7.406, 7.558, 10.327], [2.122, 3.5, 11.976], [1.839, 6.106, 11.796], [4.363, 9.765, 11.062], [0.204, 7.961, 6.166], [2.633, 4.422, 9.585], [7.154, 2.319, 10.694], [8.371, 8.129, 14.974], [5.216, 8.472, 11.543], [10.991, 8.066, 15.205], [8.663, 4.085, 8.792], [6.661, 0.961, 10.026], [3.504, 9.574, 9.705], [8.562, 4.701, 11.37], [5.955, 7.121, 11.02], [1.775, 1.976, 9.217], [8.15, 8.292, 17.616], [9.102, 10.183, 6.371], [2.8, 1.732, 5.035], [9.939, 0.973, 8.6], [11.142, 8.431, 23.34], [5.845, 8.485, 19.211], [10.896, 2.737, 18.571], [7.641, 3.183, 23.342], [2.419, 5.71, 20.087], [2.394, 4.476, 23.714], [4.142, 1.708, 21.953], [2.42, 8.342, 19.861], [11.14, 9.683, 21.756], [4.142, 3.182, 23.34], [6.189, 1.664, 18.65], [11.066, 9.45, 19.689], [3.467, 8.815, 17.608], [9.497, 6.713, 18.244], [9.392, 2.038, 23.767], [4.142, 6.959, 21.955], [7.643, 6.958, 21.954], [9.39, 9.726, 23.714], [9.392, 5.846, 22.242], [9.411, 10.781, 20.093], [11.142, 6.96, 21.951], [2.39, 2.035, 23.765], [2.297, 1.75, 18.413], [2.694, 6.476, 15.98], [0.791, 5.667, 18.211], [0.834, 4.316, 19.689], [4.142, 8.432, 23.342], [5.891, 2.036, 23.766], [2.33, 0.371, 20.042], [9.354, 8.172, 19.827], [11.141, 1.709, 21.954], [2.511, 3.165, 19.979], [2.875, 3.855, 14.522], [5.892, 7.286, 23.766], [3.671, 4.763, 16.138], [7.641, 9.682, 21.758], [11.141, 4.433, 21.76], [11.124, 10.783, 18.118], [7.678, 9.4, 19.652], [9.375, 1.432, 17.888], [7.643, 8.431, 23.341], [0.626, 8.171, 17.972], [7.567, 5.665, 18.05], [5.887, 4.477, 23.715], [9.388, 4.478, 23.716], [3.38, 3.541, 17.718], [7.642, 1.709, 21.955], [4.131, 5.969, 18.113], [9.394, 7.286, 23.767], [5.892, 0.596, 22.242], [7.993, 2.844, 18.697], [5.993, 10.797, 20.201], [4.141, 4.432, 21.756], [4.069, 4.484, 19.59], [7.422, 4.521, 19.691], [2.39, 0.596, 22.239], [5.835, 5.672, 20.18], [5.891, 5.846, 22.242], [5.891, 9.726, 23.715], [9.39, 0.597, 22.241], [7.641, 4.431, 21.758], [9.994, 6.286, 13.713], [4.093, 9.587, 19.554], [2.39, 9.727, 23.712], [9.129, 2.531, 16.311], [9.386, 5.332, 19.982], [4.142, 9.681, 21.757], [11.142, 3.182, 23.342], [2.383, 7.041, 18.284], [2.391, 5.846, 22.242], [2.39, 7.286, 23.767], [5.697, 3.276, 19.654], [9.412, 6.162, 16.302], [9.278, 1.768, 14.221], [1.423, 9.639, 16.386], [7.566, 3.214, 14.076], [2.851, 9.5, 14.607], [6.718, 3.867, 12.217], [7.354, 3.847, 16.15], [4.6, 0.906, 14.035], [5.936, 7.184, 17.353], [10.023, 6.627, 11.652], [4.685, 0.341, 16.109], [2.046, 1.398, 13.57], [2.533, 1.052, 16.535], [5.565, 5.246, 15.914], [10.792, 3.214, 13.869], [6.387, 9.306, 16.151], [4.306, 0.808, 18.427], [6.009, 2.148, 16.711], [2.054, 7.387, 13.842], [7.65, 10.808, 18.224]]}, "notes_on_the_results": {"known_limit": "Where our DFT code holds a lanthanide's 4f shell in the core, it uses pslibrary's PAW files with an added f projector. That projector was set by agreement with VASP, so a repeat in VASP isn't wholly independent. "}, "run_times": ["melt and quench of 2 cells with the learned potential PET-MAD, 64 runs (164 atoms): 1,963 to 4,196 s each on 4 vCPUs (AMD EPYC, Intel Xeon).", "r²SCAN relaxation in VASP, 128 runs (164 atoms): 984 to 3,728 s each on 16 vCPUs (AMD EPYC, Intel Xeon).", "HSE06 single point in VASP, 4 runs (164 atoms): 1,331 to 1,927 s each on 16 vCPUs (AMD EPYC, Intel Xeon)."]}